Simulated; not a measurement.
{"material": "Cmcm TiSi₂(010) on Pm-3m TmIn₃(100)", "family": "joints between two conductors", "design": {"substrate": "TmIn3", "film": "TiSi2 Cmcm", "fit": 1}, "method": "One abrupt interface between two stoichiometric slabs in vacuum, at 0 K, with the film strained to the substrate. Indices are on the axes of each space group's standard setting. Each crystal was relaxed beforehand in r²SCAN+rVV10 in VASP. The learned potential PET-MAD ranked its faces and endings, and with D3 chose the arrangement, and but for magnetic metals and some other magnets set the film's thinning and inner displacements and each slab's far face, which DFT holds as they are. r²SCAN+rVV10 in our DFT code (PAW, 480 eV, dipole correction) relaxed up to 6 Å on each side of the interface, and the same atoms of each slab alone, for up to three pairs of endings. The values are those of the pair with the highest work of separation less the cost of its two cuts, which is the potential's less what the bare slabs gain in DFT.", "check_against_measurements": {"summary": "The works were compared with published values for 30 pairs. The 6 pairs of solid elements, whose values rest on estimated surface energies, were 0.27 J/m² off (root mean square), but the 24 of a metal on a carbide, nitride or boride, mostly measured as liquid drops and then raised by 28% (the median by which the solid metals' calculated surface energies exceed their liquids' measured surface tensions), were 1.3 J/m² too high on average, and their differences hardly beat predicting none (1.15 against 1.26 J/m²). The work functions of 41 faces, nearly all of elements, were 0.31 eV off, and 0.11 eV too low on average. Works between other compounds, and the distance, are unchecked. About a fifth of the library was added after this comparison: most of its magnets, ordered alloys and semimetals, every crystal of over 24 atoms, and those with Pr, Nd or a noble gas.", "properties": {"work of separation": {"bar": "missed, with an error in a change of 1.18 J/m², against a bar of 0.45 and 1.44 for predicting no change", "least_change_taken_as_resolved": "1.45 J/m²"}, "contact potential": {"bar": "missed, with an error in a change of 0.41 eV, against a bar of 0.30 and 0.82 for predicting no change", "least_change_taken_as_resolved": "0.45 eV"}}}, "known_limit": "Where our DFT code holds a lanthanide's 4f shell in the core, it uses pslibrary's PAW files with an added f projector. That projector was set by agreement with VASP, so a repeat in VASP isn't wholly independent.", "warnings": ["The 4f electrons of Tm are held in the core, as for a trivalent atom, by pslibrary's PAW files with an added f projector that was set by agreement with VASP.", "Nothing tests how far the two crystals would react in time, or whether this interface could be grown. Other faces, endings or oxygen contents can give very different values."], "substrate": {"formula": "TmIn3", "space_group": "Pm-3m", "lattice_lengths_A": [4.554, 4.554, 4.554], "face": "(100)", "cells_in_the_ending": 1, "outer_planes_before_relaxing": "TmIn, In₂ at 2.3 Å", "on_the_relaxed_bare_face": "each element's outermost atom lies at a depth of 0.0 Å for In and 0.2 Å for Tm", "bare_work_function_eV": 3.69}, "film": {"formula": "TiSi2", "space_group": "Cmcm", "lattice_lengths_A": [3.522, 13.501, 3.563], "face": "(010)", "cells_in_the_ending": 1, "outer_planes_before_relaxing": "Ti, Si at 0.6 Å, Si at 2.2 Å, Ti at 2.8 Å", "on_the_relaxed_bare_face": "each element's outermost atom lies at a depth of 0.0 Å for Ti and 0.1 Å for Si", "note": "The lattice lengths are the unstrained crystal's, and the bare levels the strained film's.", "bare_work_function_eV": 3.7}, "fit": "8 cells of TiSi₂(010) on 5 of TmIn₃(100), with [101] along [012], in 103.7 Å² and 156 atoms; the film is strained by +2.2% and +1.0% in the plane and −0.7% along its normal", "values": {"work_of_separation_J_per_m2": 2.25, "shortest_distance_across_A": 2.65, "contact_potential_eV": 0.01}, "standard_errors": {"work_of_separation_J_per_m2": 0.1, "contact_potential_eV": 0.26, "shortest_distance_across_A": 0.01}, "definitions": {"work_of_separation_J_per_m2": "The energy to part the interface into two relaxed slabs, with the film still strained.", "shortest_distance_across_A": "The shortest distance between an atom of the substrate and one of the film.", "contact_potential_eV": "The film's work function less the substrate's, on the bare faces that join.", "standard_errors": "Rough allowances for tied endings, a field in a slab, charge in r²SCAN's bands or a semimetal's gap on the k-mesh. They aren't statistical, and leave out the method's own error."}, "search": ["the learned potential PET-MAD, with D3's dispersion, relaxed 48 placings of 6 pairs of endings, and has a work of separation of 2.28 J/m² for this one", "TmIn₃ ends, before relaxing and in one cell of its face, in TmIn, In₂ at 2.3 Å", "TiSi₂ ends, before relaxing and in one cell of its face, in Ti, Si at 0.6 Å, Si at 2.2 Å, Ti at 2.8 Å", "the potential has no spin, and was given Y in place of Tm"], "other_endings": ["in the same DFT with TmIn₃ ending in In₂, TmIn at 2.3 Å, which ranks 0.09 J/m² behind: contact potential −0.63 eV and work of separation 2.17 J/m², with a bare work function of 4.33 eV for TmIn₃ and Si–In nearest across (its joined cell's furthest atom, of In, moved 0.28 Å)", "in the same DFT with TiSi₂ ending in Si, Ti at 0.6 Å, Si₂ at 2.6 Å, which ranks 0.15 J/m² behind: contact potential +0.54 eV and work of separation 2.05 J/m², with a bare work function of 4.23 eV for TiSi₂ and Si–In nearest across (its joined cell's furthest atom, of Si, moved 0.44 Å)", "another pair of endings ties with the first, in this ranking or in the potential's alone, so its values could have come first"], "bonding": "shortest distance across 2.65 Å (Si–In, the film's atom first); contacts within 1.17 times their covalent radii and 0.7 Å of both atoms' shortest: Si–In 1.0 per nm² at 2.65 Å, Ti–In 8.7 per nm² at 2.80–3.50 Å, Si–Tm 8.7 per nm² at 2.87–3.48 Å, Ti–Tm 4.8 per nm² at 2.98–3.50 Å", "structure": {"cell_A": [[4.554, 9.109, 0.0], [-9.109, 4.554, 0.0], [0.0, 0.0, 40.32]], "symbols": "In In Tm In In In Tm In In In Tm In In In Tm In In In Tm In In In Tm In In In Tm In In In Tm In In In Tm In In In Tm In In In Tm In In In Tm In In In Tm In In In Tm In In In Tm In Si Si Ti Si Si Ti Si Si Ti Si Si Ti Si Si Ti Si Si Ti Si Si Ti Si Si Ti Si Si Ti Si Si Ti Si Si Ti Si Si Ti Si Si Ti Si Si Ti Si Si Ti Si Si Ti Si Si Ti Si Si Ti Si Si Ti Si Si Ti Si Si Ti Si Si Ti Si Si Ti Si Si Ti Si Si Ti Si Si Ti Si Si Ti Si Si Ti Si Si Ti Si Si Ti Si Si Ti Si Si Ti", "substrate_atoms": 60, "positions_from_the_learned_potential_A": [[-4.55, 6.83, 7.44], [-2.27, 4.55, 7.44], [-4.55, 4.55, 9.93], [-2.28, 6.83, 9.79], [-4.55, 6.83, 12.19], [-2.28, 4.55, 12.19], [-4.56, 4.57, 14.5], [-2.27, 6.83, 14.44], [-4.51, 6.91, 16.83], [-2.35, 4.61, 16.82], [-4.74, 4.69, 19.09], [-2.27, 6.84, 19.66], [-4.55, 11.38, 7.44], [-2.27, 9.11, 7.44], [-4.55, 9.11, 9.93], [-2.28, 11.39, 9.79], [-4.55, 11.39, 12.19], [-2.28, 9.11, 12.19], [-4.53, 9.12, 14.5], [-2.26, 11.38, 14.53], [-4.51, 11.41, 16.78], [-2.2, 9.05, 16.83], [-4.43, 9.31, 19.11], [-2.11, 11.31, 19.06], [0.01, 2.27, 7.44], [-6.83, 4.55, 7.44], [-4.55, 13.66, 9.93], [-6.83, 6.83, 9.79], [0.0, 2.28, 12.19], [-6.83, 4.55, 12.19], [-9.1, 4.56, 14.48], [-6.82, 6.85, 14.52], [-0.04, 2.26, 16.79], [-6.85, 4.63, 16.79], [-9.11, 4.56, 19.14], [-6.74, 7.02, 19.11], [0.01, 6.83, 7.44], [-6.83, 9.11, 7.44], [0.0, 4.55, 9.93], [2.28, 6.83, 9.79], [0.0, 6.83, 12.19], [2.28, 4.55, 12.19], [-0.01, 4.55, 14.5], [2.27, 6.82, 14.52], [-0.04, 6.76, 16.83], [2.27, 4.56, 16.82], [-0.12, 4.37, 19.11], [2.18, 6.65, 19.11], [0.01, 11.38, 7.44], [2.28, 9.11, 7.44], [0.0, 9.11, 9.93], [-2.28, 2.28, 9.79], [-4.55, 2.28, 12.19], [2.28, 9.11, 12.19], [0.01, 9.09, 14.5], [-2.29, 2.29, 14.53], [-4.56, 2.28, 16.8], [2.3, 9.04, 16.79], [0.2, 8.98, 19.1], [-2.43, 2.35, 19.04], [-0.57, 1.73, 32.88], [-7.4, 5.14, 32.86], [-0.0, 0.02, 30.86], [1.14, 2.3, 30.4], [-3.98, 11.98, 28.78], [-7.4, 5.15, 28.18], [0.0, 0.03, 26.22], [1.14, 2.3, 26.2], [-0.56, 1.75, 24.24], [-7.38, 5.12, 23.62], [0.0, 0.02, 22.03], [-2.3, 12.49, 21.61], [1.7, 6.29, 32.88], [-5.13, 9.7, 32.86], [2.28, 4.57, 30.86], [3.41, 6.85, 30.4], [-6.26, 7.42, 28.78], [-5.12, 9.7, 28.18], [2.28, 4.58, 26.23], [3.41, 6.86, 26.2], [1.72, 6.3, 24.25], [-5.17, 9.68, 23.59], [2.28, 4.58, 21.67], [-4.57, 7.84, 21.7], [-3.99, 11.98, 32.88], [-1.71, 10.84, 32.86], [-3.42, 10.27, 30.86], [-6.83, 3.44, 30.4], [-2.85, 8.56, 28.78], [-1.71, 10.84, 28.18], [-3.42, 10.28, 26.23], [-6.84, 3.43, 26.2], [-3.99, 11.96, 24.24], [-1.66, 10.87, 23.52], [-3.51, 10.24, 21.94], [-1.27, 9.14, 21.68], [-5.13, 4.01, 32.88], [-2.85, 2.87, 32.86], [-4.55, 2.3, 30.86], [-3.42, 4.57, 30.4], [0.57, 9.7, 28.78], [-2.85, 2.87, 28.18], [-4.56, 2.3, 26.24], [-3.42, 4.57, 26.21], [-5.12, 4.0, 24.28], [-2.9, 2.84, 23.52], [-4.55, 2.3, 21.24], [-2.25, 1.22, 21.6], [-6.27, 7.42, 32.88], [-3.99, 6.28, 32.86], [-5.69, 5.71, 30.86], [-4.56, 7.99, 30.4], [-5.12, 4.01, 28.78], [-3.98, 6.28, 28.18], [-5.69, 5.71, 26.24], [-4.56, 7.99, 26.21], [-6.27, 7.41, 24.25], [-4.02, 6.24, 23.73], [-5.63, 5.57, 21.98], [-3.28, 4.57, 21.68], [-2.85, 8.56, 32.88], [-0.57, 7.42, 32.86], [-2.28, 6.85, 30.86], [-1.14, 9.13, 30.4], [-1.71, 5.15, 28.78], [-0.57, 7.42, 28.18], [-2.28, 6.86, 26.25], [-1.14, 9.14, 26.21], [-2.86, 8.59, 24.27], [-0.53, 7.47, 23.73], [-2.28, 6.86, 22.29], [0.02, 5.86, 21.7], [0.56, 9.7, 32.88], [2.84, 8.56, 32.86], [1.14, 7.99, 30.86], [-2.28, 1.16, 30.4], [1.71, 6.28, 28.78], [2.85, 8.56, 28.18], [1.14, 8.0, 26.24], [-2.27, 1.17, 26.2], [0.57, 9.71, 24.28], [2.83, 8.59, 23.62], [1.08, 8.14, 21.99], [3.36, 6.89, 21.64], [-1.71, 5.15, 32.88], [0.57, 4.0, 32.86], [-1.14, 3.43, 30.86], [-0.0, 5.71, 30.4], [-0.57, 1.73, 28.78], [0.57, 4.01, 28.18], [-1.14, 3.44, 26.23], [0.0, 5.72, 26.2], [-1.7, 5.12, 24.27], [0.62, 4.03, 23.59], [-1.04, 3.47, 21.95], [-7.91, 6.82, 21.64]], "relaxed_positions_A": [[-4.55, 6.83, 7.44], [-2.27, 4.55, 7.44], [-4.55, 4.55, 9.93], [-2.28, 6.83, 9.79], [-4.55, 6.83, 12.19], [-2.28, 4.55, 12.19], [-4.56, 4.59, 14.46], [-2.28, 6.83, 14.44], [-4.51, 6.93, 16.8], [-2.37, 4.6, 16.79], [-4.78, 4.7, 19.02], [-2.28, 6.84, 19.59], [-4.55, 11.38, 7.44], [-2.27, 9.11, 7.44], [-4.55, 9.11, 9.93], [-2.28, 11.39, 9.79], [-4.55, 11.39, 12.19], [-2.28, 9.11, 12.19], [-4.52, 9.11, 14.47], [-2.26, 11.39, 14.5], [-4.49, 11.41, 16.73], [-2.18, 9.07, 16.79], [-4.39, 9.34, 19.02], [-2.09, 11.33, 18.97], [0.01, 2.27, 7.44], [-6.83, 4.55, 7.44], [-4.55, 13.66, 9.93], [-6.83, 6.83, 9.79], [0.0, 2.28, 12.19], [-6.83, 4.55, 12.19], [-9.11, 4.56, 14.45], [-6.83, 6.86, 14.5], [-0.06, 2.26, 16.73], [-6.85, 4.62, 16.73], [-9.11, 4.56, 19.05], [-6.75, 7.03, 18.97], [0.01, 6.83, 7.44], [-6.83, 9.11, 7.44], [0.0, 4.55, 9.93], [2.28, 6.83, 9.79], [0.0, 6.83, 12.19], [2.28, 4.55, 12.19], [-0.03, 4.56, 14.47], [2.28, 6.81, 14.49], [-0.05, 6.74, 16.8], [2.28, 4.56, 16.75], [-0.17, 4.33, 19.02], [2.2, 6.64, 18.97], [0.01, 11.38, 7.44], [2.28, 9.11, 7.44], [0.0, 9.11, 9.93], [-2.28, 2.28, 9.79], [-4.55, 2.28, 12.19], [2.28, 9.11, 12.19], [0.0, 9.08, 14.46], [-2.3, 2.28, 14.5], [-4.55, 2.28, 16.74], [2.3, 9.05, 16.72], [0.23, 8.97, 19.02], [-2.46, 2.34, 18.96], [-0.57, 1.73, 32.86], [-7.4, 5.14, 32.84], [-0.0, 0.02, 30.84], [1.14, 2.29, 30.37], [-3.98, 11.97, 28.76], [-7.4, 5.14, 28.16], [0.0, 0.02, 26.16], [1.14, 2.3, 26.15], [-0.55, 1.76, 24.17], [-7.4, 5.11, 23.53], [0.0, 0.02, 21.91], [-2.3, 12.5, 21.51], [1.7, 6.28, 32.86], [-5.13, 9.69, 32.84], [2.28, 4.57, 30.84], [3.41, 6.85, 30.37], [-6.26, 7.42, 28.76], [-5.12, 9.7, 28.16], [2.28, 4.57, 26.18], [3.42, 6.85, 26.15], [1.71, 6.32, 24.22], [-5.25, 9.65, 23.43], [2.28, 4.57, 21.28], [-4.58, 7.86, 21.59], [-3.99, 11.98, 32.86], [-1.71, 10.83, 32.84], [-3.42, 10.26, 30.84], [-6.83, 3.43, 30.37], [-2.85, 8.56, 28.76], [-1.71, 10.84, 28.16], [-3.42, 10.27, 26.17], [-6.84, 3.43, 26.15], [-4.0, 11.94, 24.16], [-1.66, 10.85, 23.45], [-3.51, 10.23, 21.89], [-1.25, 9.1, 21.6], [-5.13, 4.01, 32.86], [-2.85, 2.86, 32.84], [-4.55, 2.29, 30.84], [-3.42, 4.57, 30.37], [0.57, 9.7, 28.76], [-2.85, 2.87, 28.16], [-4.55, 2.3, 26.18], [-3.41, 4.56, 26.16], [-5.14, 4.0, 24.21], [-2.89, 2.85, 23.45], [-4.55, 2.3, 21.5], [-2.25, 1.2, 21.51], [-6.27, 7.42, 32.86], [-3.99, 6.28, 32.84], [-5.69, 5.71, 30.84], [-4.56, 7.99, 30.37], [-5.12, 4.0, 28.76], [-3.98, 6.28, 28.16], [-5.7, 5.7, 26.19], [-4.56, 7.99, 26.16], [-6.26, 7.37, 24.22], [-4.03, 6.24, 23.66], [-5.65, 5.6, 21.93], [-3.3, 4.6, 21.6], [-2.85, 8.56, 32.86], [-0.57, 7.42, 32.84], [-2.28, 6.85, 30.84], [-1.14, 9.12, 30.37], [-1.71, 5.14, 28.76], [-0.57, 7.42, 28.16], [-2.28, 6.85, 26.19], [-1.14, 9.14, 26.16], [-2.87, 8.59, 24.2], [-0.52, 7.46, 23.66], [-2.28, 6.85, 22.24], [0.02, 5.84, 21.59], [0.56, 9.7, 32.86], [2.84, 8.56, 32.84], [1.14, 7.99, 30.84], [-2.28, 1.15, 30.37], [1.71, 6.28, 28.76], [2.85, 8.56, 28.16], [1.14, 8.0, 26.19], [-2.27, 1.17, 26.15], [0.58, 9.7, 24.21], [2.84, 8.59, 23.53], [1.09, 8.1, 21.93], [3.35, 6.86, 21.51], [-1.71, 5.14, 32.86], [0.57, 4.0, 32.84], [-1.14, 3.43, 30.84], [-0.0, 5.71, 30.37], [-0.57, 1.73, 28.76], [0.57, 4.0, 28.16], [-1.13, 3.43, 26.17], [0.01, 5.71, 26.16], [-1.69, 5.11, 24.2], [0.7, 4.05, 23.43], [-1.04, 3.47, 21.89], [-7.9, 6.83, 21.51]], "largest_force_eV_per_A": 0.055}, "run_times": ["structure search with the learned potential PET-MAD and D3 (156 atoms): 186 s on 16 vCPUs (Intel Xeon).", "r²SCAN+rVV10 relaxation of a slab in our DFT code, 7 runs (60 to 156 atoms): 36 to 803 s each on 16 vCPUs (AMD EPYC, Intel Xeon).", "r²SCAN+rVV10 single point of a slab in our DFT code, 2 runs (156 atoms): 129 to 163 s each on 60 vCPUs (AMD EPYC).", "r²SCAN+rVV10 single point of a slab in our DFT code, 5 runs (60 to 156 atoms): 26 to 483 s each on 16 vCPUs (AMD EPYC, Intel Xeon)."]}